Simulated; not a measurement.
{"formula": "Yb2PdGe6", "space_group": "Amm2", "property": "electric field gradients and quadrupole couplings", "method": {"name": "r²SCAN", "program": "our DFT code", "known_error": "In our tests on 74 crystals, 83 quadrupole couplings of various elements lay typically 10% from the measured ones, and within 25% four times in five, though small ones can be far off."}, "notes": ["The gradients are for atoms at rest. Vzz is the tensor's principal value of largest size. A coupling is the size of eQVzz/h, for the isotope's tabulated quadrupole moment Q (Stone, IAEA, INDC(NDS)-0833, 2021). A site's number counts its element's sites in the structure's order.", "Spin–orbit coupling is left out, which can move the gradients at and beside Yb. In our tests it moved some heavy elements' by next to nothing, and Bi's in Bi₂Se₃ by over half.", "The gradient at Pd is what is left of large parts that cancel. In our repeats of gradients over 0.3 × 10²¹ V/m² that passed our other checks, our DFT code's and VASP's sizes differed by over a quarter at 3 of 36 sites of Pd and 12 of 55 of Pt.", "The remaining notes are on the crystal's structure and ground state.", "A real form can lie above another if it is made at high pressure or temperature. DFT can also misrank two forms, as r²SCAN puts rutile above anatase, and hcp Co above bcc.", "r²SCAN binds trivalent Yb too weakly, by about 0.6 eV for each Yb atom beyond its usual error, and divalent YbCl₂ by 0.4, in our tests against measurement. It also puts Yb's filled 4f levels too high, which narrows the gap of a compound of divalent Yb or closes it."], "caution": "Some of these results are doubtful; see the notes after them.", "structure": {"cell": {"a": 4.114, "b": 3.964, "c": 22.131}, "sites": [["Yb", "2a", 0, 0, 0], ["Yb", "2a", 0, 0, 0.3376], ["Pd", "2b", 0.5, 0, 0.5583], ["Ge", "2a", 0, 0, 0.6226], ["Ge", "2a", 0, 0, 0.7342], ["Ge", "2b", 0.5, 0, 0.1256], ["Ge", "2b", 0.5, 0, 0.2372], ["Ge", "2b", 0.5, 0, 0.4477], ["Ge", "2b", 0.5, 0, 0.8798]], "relaxed_in": "r²SCAN", "starting_structure": "a calculated one from the Materials Project"}, "values": {"sites": {"Yb1": {"Vzz_1e21_V_per_m2": null}, "Yb2": {"Vzz_1e21_V_per_m2": null}, "Pd": {"Vzz_1e21_V_per_m2": -5.61, "asymmetry": 0.58, "isotope": "105Pd", "quadrupole_coupling_size_MHz": 89.6, "highest_NQR_line_MHz": 25.4}, "Ge1": {"Vzz_1e21_V_per_m2": -9.15, "asymmetry": 0.83, "Vzz_axis": "along c (towards a neighbouring Ge)", "isotope": "73Ge", "quadrupole_coupling_size_MHz": 43.3, "highest_NQR_line_MHz": 6.81}, "Ge2": {"Vzz_1e21_V_per_m2": -8.65, "asymmetry": 0.46, "Vzz_axis": "along c (towards a neighbouring Ge)", "isotope": "73Ge", "quadrupole_coupling_size_MHz": 41.0, "highest_NQR_line_MHz": 6.72}, "Ge3": {"Vzz_1e21_V_per_m2": -9.4, "asymmetry": 0.8, "Vzz_axis": "along c (towards a neighbouring Ge)", "isotope": "73Ge", "quadrupole_coupling_size_MHz": 44.5, "highest_NQR_line_MHz": 7.03}, "Ge4": {"Vzz_1e21_V_per_m2": -8.21, "asymmetry": 0.84, "Vzz_axis": "along c (towards a neighbouring Ge)", "isotope": "73Ge", "quadrupole_coupling_size_MHz": 38.9, "highest_NQR_line_MHz": 6.1}, "Ge5": {"Vzz_1e21_V_per_m2": 3.89, "asymmetry": 0.26, "Vzz_axis": "along b", "isotope": "73Ge", "quadrupole_coupling_size_MHz": 18.4, "highest_NQR_line_MHz": 3.05}, "Ge6": {"Vzz_1e21_V_per_m2": -7.8, "asymmetry": 0.34, "Vzz_axis": "along a", "isotope": "73Ge", "quadrupole_coupling_size_MHz": 37.0, "highest_NQR_line_MHz": 6.1}}}, "ground_state": {"method": "r²SCAN", "program": "our DFT code", "energy_above_hull_meV_per_atom": 94, "magnetic_order": "none"}, "notes_on_the_results": {"notes": ["In 10²¹ V/m², Vzz comes out as +8.21 (asymmetry 0.06) at Yb1 and −3.7 (asymmetry 0.59) at Yb2. That isn't given as a value, since the f shell may be partly filled, and this calculation can't be relied on for which of its orbitals are filled.", "By Löwdin's projections, Ge1's p orbital along the axis of Vzz holds 0.97 electrons, and the two across it 0.85 each on average; Ge2's p orbital along the axis of Vzz holds 0.91 electrons, and the two across it 0.80 each on average; Ge3's p orbital along the axis of Vzz holds 0.96 electrons, and the two across it 0.83 each on average. These counts move charge from anions to cations, so they compare only between sites with like neighbours, and to about 0.03 electron. In our tests an imbalance of under 0.2 electron followed the gradient poorly.", "At Pd, a coarser mesh of k-points may change the gradient by up to a quarter, or by 0.04 × 10²¹ V/m² where it is small.", "Where the asymmetry is near 1, Vzz's sign and axis say little.", "The remaining notes are on the crystal's structure and ground state.", "Another structure of this formula, a measured one (COD 8100654) in space group Cmce, lies 92 meV per atom below the crystal.", "Spin–orbit coupling takes the ground state's density of states at the Fermi level from 0.63 to 1.31 per eV per atom. So large a change may come from a sharp peak, and is then unreliable."]}, "run_times": {"this_property": ["Our DFT code, r²SCAN single point with electric field gradients, 2 runs (9 atoms): 64 s (1,404 k-points) and 1.9 min (2,520 k-points) on 16 vCPUs (AMD EPYC).", "Our DFT code, r²SCAN single point (9 atoms, 560 k-points): 1.8 min on 4 vCPUs (AMD EPYC).", "Together these used 54 vCPU-minutes."]}}